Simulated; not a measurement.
{"formula": "La3NpO4Cl4", "space_group": "P4mm", "property": "refractive index and optical absorption", "method": {"name": "r²SCAN by independent particles, moved to HSE06's gap, without excitons, local fields, phonons or spin–orbit coupling", "program": "dft", "known_error": "In our test on PbTe, whose gap spin–orbit coupling nearly closes, this method falsely made it a solar cell of 28% efficiency."}, "notes": ["Spin–orbit coupling, which is left out, splits a partly filled f shell, and may change the gap and this spectrum markedly.", "The onsets share the error of HSE06's gap. We have no test on such magnets, and in our tests on four magnetic dioxides of actinides HSE06 missed the measured gap by 0.3 eV on average.", "The remaining notes are on the crystal's structure and ground state.", "A partly filled 5f shell has several states in r²SCAN, and a calculation can end in one that is up to 0.1 eV per atom above the lowest, with another gap and another ranking of the magnetic orders.", "The ground state's moments on neptunium are the spins alone, without the orbital moments that spin–orbit coupling brings. The real moments on neptunium, and their order, may be quite different, or they may vanish.", "r²SCAN puts the filled 5f levels of neptunium too high and the empty ones too low, so the real gap may be much wider than r²SCAN's, as it was by 1.5 to 2 eV in our tests of three dioxides.", "With spin–orbit coupling a gap in r²SCAN is usually too narrow, so it needn't be nearer the real one than the gap without.", "r²SCAN can choose the wrong magnetic order, or give one to a crystal that really has none."], "caution": "Some of these results are doubtful; see the notes after them.", "values": {"refractive_index_at_long_wavelengths": 1.97, "electronic_permittivity": 3.88, "refractive_index_at_589_nm": 2.01, "refractive_index_at_589_nm_by_polarisation": {"across c": 2.03, "along c": 1.97}, "birefringence_at_long_wavelengths": 0.056, "birefringence_at_589_nm": 0.075, "abbe_number": 28, "onset_of_direct_absorption_at_1_per_μm_eV": 2.95, "onset_above_band_gap_eV": 0.25, "onset_of_direct_absorption_at_10_per_μm_eV": 6.98, "direct_absorption_at_589_nm_per_μm": 0, "efficiency_of_an_ideal_solar_cell_0.5_μm_thick_by_direct_absorption_percent": 4.0}, "structure": {"cell": {"a": 4.092, "c": 13.871}, "sites": [["La", "1a", 0, 0, 0], ["La", "1a", 0, 0, 0.4951], ["La", "1b", 0.5, 0.5, 0.6716], ["Np", "1b", 0.5, 0.5, 0.1747], ["O", "2c", 0.5, 0, 0.0884], ["O", "2c", 0.5, 0, 0.5837], ["Cl", "1a", 0, 0, 0.2677], ["Cl", "1a", 0, 0, 0.7699], ["Cl", "1b", 0.5, 0.5, 0.3978], ["Cl", "1b", 0.5, 0.5, 0.9034]], "relaxed_in": "r²SCAN", "starting_structure": "a calculated one, made by putting other elements into a structure from the Materials Project or the Crystallography Open Database and relaxing it with the learned potential PET-OMat"}, "ground_state": {"method": "r²SCAN", "program": "dft", "energy_above_hull_meV_per_atom": 18, "magnetic_order": "ferromagnetic", "kind_of_order_is_decided_in_this_method": false}, "notes_on_the_results": {"notes": ["Spin–orbit coupling takes much of r²SCAN's gap, so this spectrum, which lacks it, may be far from the real one.", "Every transition is moved up by 1.77 eV, which makes the least direct gap 2.94 eV, as in HSE06. The band gap in HSE06 is 2.70 eV, and without phonons nothing is absorbed between the two.", "The transition across r²SCAN's least direct gap, at A, is weak: its Kane energy 2|p|²/m is 0.08 eV, as a mean over polarisations (0.11 across c and 0.00 along c). That is summed over the 2 transitions within about 0.03 eV of the lowest. No transition at that point up to 3.0 eV higher has a mean Kane energy of 1 eV.", "Some polarisation reaches 1 per μm at 2.94 eV, and at 3.97 eV all of them do, a spread of 1.02 eV. By axis, it is first reached at 2.94 eV across c and 3.97 eV along c. In between, the strongest absorption falls back to 0.60 per μm, at 3.70 eV.", "Up to 10 eV, the mean ε₂, smoothed by 0.1 eV, has peaks of 0.47 at 3.3 eV, 0.35 at 4.4 eV and 0.47 at 5.1 eV.", "Sunlight (AM1.5G) offers 4.0 mA/cm² above the band gap of 2.70 eV, of which a film 500 nm thick on a mirror, with no reflection at its front, absorbs 1.8 by direct transitions. With only the radiative loss of a perfect absorber with that gap, a film's efficiency would be 4.0%. That is as uncertain as the absorption near the edge.", "The shift exceeds the gap that it corrects, so the strength of the absorption near the edge is uncertain. Where that absorption is strong, the index is uncertain too, even at long wavelengths. In a magnet one shift for all transitions is crude, and those within an ion's own shell, which colour many such crystals, are missing. Its magnetic order, with its orbitals, has less symmetry than the given structure, and so adds to any difference between polarisations. Domains, or warmth, would average that part out. With Np, spin–orbit coupling could lower the edge by anything from almost nothing to about 1.2 eV, and no value from this spectrum is corrected for that. If p, d or f levels of Np form a band edge, spin–orbit coupling mixes them, which can brighten a weak or forbidden transition, though not one that parity forbids, and can shrink the spread between polarisations. r²SCAN misplaces the f levels of La and Np, so the transitions from or to them are unreliable.", "The order of its spins splits polarisations that the given structure makes alike, so the spread of the onsets is unsure, and the birefringence may owe something to that order."]}, "run_times": {"this_property": ["HSE06 single point with band energies, 2 runs (12 atoms, 36 k-points, bands at 5 k-points, spin-polarised): 6.8 to 8.1 min each on 16 vCPUs (AMD EPYC).", "PBEsol+U single point, 2 runs (12 atoms, 12 k-points, spin-polarised): 9 to 11 s each on 4 vCPUs (AMD EPYC).", "PBEsol+U search for the lowest filling of the orbitals (12 atoms, 12 k-points, spin-polarised, light settings): 2.4 min on 4 vCPUs (Intel Xeon).", "r²SCAN single point with independent-particle optics, 2 runs (12 atoms, 168 k-points, spin-polarised): 3.0 min (1 k-point for the optics, 66 empty bands) and 39 min (94 empty bands, k·p interpolation between the k-points) on 4 vCPUs.", "Together these used 6.9 vCPU-hours."]}}